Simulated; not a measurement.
{"formula": "AgInGeS3", "space_group": "Cmcm", "property": "orbital make-up of the electronic states", "method": {"name": "r²SCAN, with Löwdin's projections of the states", "program": "our DFT code", "known_error": "In our tests on 61 crystals, our DFT code and VASP agreed within 0.05 eV on a centre and 1 point on a share nine times in ten, but another choice of orbitals often changes a share by 10 to 60% of itself, and typically moves a centre by 0.1 eV, or by 0.3 for an early metal's d and 0.7 for a metal's p."}, "notes": ["Our DFT code projects the states on free atoms' orbitals, made orthogonal by Löwdin's method, and our own script averages over energy, so counts and shares are approximate.", "A shell's centre is the mean energy of the middle 80% of its filled states, over all its element's atoms, and its marks are the means around their 10% and 90% points. Its count includes its share of the bonds, so a formally empty shell has one too.", "Energies are from the valence-band top, and states are counted down to −12 eV, or −17 for In 5s, In 5p, Ge 4s, Ge 4p and S 3p. A shell may have gaps between its marks, so its centre is a mean and needn't be a level. Weight in a distant band can pull a mark far out, and the centre too.", "The shares of the highest filled and the lowest empty state are means over any states that are degenerate with them. Those within 0.3 eV can differ, since a flatter band nearby can outweigh that state.", "The rest of the states lies in shells that aren't named, such as most elements' outer s, or in no orbital, as between the atoms. Most metals' empty p shells aren't projected on, so their neighbours' counts and shares take in part of that weight.", "These states are calculated without spin–orbit coupling, which would split In 5p.", "The remaining notes are on the crystal's structure and ground state.", "r²SCAN puts Cu's and Ag's filled d levels too high, so such a compound's gap is typically 0.6 to 1.1 eV too narrow, and can close."], "values": {"filled_shells": {"Ag 4d": {"electrons_per_atom": 9.8, "centre_eV": -3.79, "lower_mark_eV": -4.7, "upper_mark_eV": -2.2}, "In 5s": {"electrons_per_atom": 0.9, "centre_eV": -6.37, "lower_mark_eV": -13.3, "upper_mark_eV": -3.2}, "In 5p": {"electrons_per_atom": 1.6, "centre_eV": null, "lower_mark_eV": null, "upper_mark_eV": -1.8}, "Ge 4s": {"electrons_per_atom": 1.8, "centre_eV": -6.97, "lower_mark_eV": -10.8, "upper_mark_eV": -0.9}, "Ge 4p": {"electrons_per_atom": 2.0, "centre_eV": null, "lower_mark_eV": null, "upper_mark_eV": -1.4}, "S 3p": {"electrons_per_atom": 4.6, "centre_eV": -2.76, "lower_mark_eV": -5.9, "upper_mark_eV": -0.7}}, "shares_within_0.3_eV_of_the_valence_band_top_percent": {"S 3p": 68, "Ag 4d": 12, "Ge 4s": 10, "Ge 4p": 6, "In 5p": 1, "the rest": 4}, "shares_within_0.3_eV_of_the_conduction_band_bottom_percent": {"Ge 4p": 39, "S 3p": 23, "Ge 4s": 6, "In 5s": 5, "Ag 4d": 3, "In 5p": 1, "the rest": 23}, "shares_of_the_highest_filled_state_percent": {"S 3p": 55, "Ag 4d": 16, "Ge 4s": 15, "Ge 4p": 10, "the rest": 4}, "shares_of_the_lowest_empty_state_percent": {"Ge 4p": 31, "In 5s": 25, "S 3p": 22, "Ge 4s": 5, "Ag 4d": 1, "the rest": 15}}, "structure": {"cell": {"a": 3.696, "b": 13.785, "c": 10.234}, "sites": [["Ag", "4c", 0, 0.3324, 0.25], ["In", "4a", 0, 0, 0], ["Ge", "4c", 0, 0.6694, 0.25], ["S", "4c", 0, 0.0527, 0.25], ["S", "8f", 0, 0.3693, 0.0187]], "relaxed_in": "r²SCAN", "starting_structure": "a calculated one from the Open Quantum Materials Database"}, "ground_state": {"method": "r²SCAN", "program": "our DFT code", "energy_above_hull_meV_per_atom": 97, "magnetic_order": "none"}, "notes_on_the_results": {"notes": ["Part of In 5p lies far down, among the s bands, which pull its lower mark down to −13.5 eV, and can pull its centre too, which comes out at −6.63 eV, so neither is given as a value.", "Part of Ge 4p lies far down, among the s bands, which pull its lower mark down to −11.3 eV, and can pull its centre too, which comes out at −4.05 eV, so neither is given as a value."]}, "run_times": {"this_property": ["Our DFT code, r²SCAN single point with density of states (12 atoms, 147 k-points, 1,536-point k-mesh for the density of states): 29 s on 16 vCPUs (AMD EPYC)."]}}